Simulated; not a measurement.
{"material": "amorphous SiO₂/largely crystalline HfO₂ with an oxide layer of Sm", "family": "dipole layers between amorphous silica and largely crystalline hafnia", "design": {"dopant": "Sm", "codopant": null, "share": 50}, "added_cations_1e14_per_cm2": {"Sm": 7.26}, "method": "Learned potentials made this structure. NEP89 quenched the two films, and PET-MAD relaxed them, and then, with every mass set to 25 u, melted the middle of the stack at 5000 K, held it at 3200 K for 4.5 ps, cooled it to 1400 K in 9 ps and then to 100 K, and relaxed it. r²SCAN in our DFT code at 500 eV (PAW, Γ point, dipole correction) then relaxed it for up to 12 steps, towards 0.12 eV/Å. Atoms tagged 0 stayed where the potentials put them, and those tagged 2 moved as one body. The undoped stacks' and crystalline oxides' values were calculated beforehand in our DFT code, with the same PAW files. A threshold shift is the vacuum step of a blank, which is the same stack with a layer of HfO₂, less this stack's. The learned potential is poor for open 4f shells, so it melted Y in place of Sm, and only the DFT relaxation tells the two apart. There Sm is trivalent, with its 4f electrons held in the core, so their levels are left out of the gap.", "check_against_measurements": "This method missed its check: for six elements, differences between mean shifts were 0.32 V off, where 0.25 was allowed and predicting no change gives 0.44. That supports a large change's direction, and not its size. The other quantities are unchecked. No measured shift was compared for Sm.", "limits": "There is no silicon channel, gate metal or fixed charge, and the layer was put at the interface by hand. The potentials have no explicit long-range electrostatics. PET-MAD's energies favour large dipoles more than r²SCAN's do, so it probably exaggerates differences between layers. The slab's free faces can set its gap. The melt's height is fixed by an assumed volume for each oxide, which the added thickness mostly repeats.", "note": "This is one small glass. Its step scatters from glass to glass by 0.6 to 1.2 V, depending on the layer, so only the mean of many is a prediction. A state's shares are as our DFT code divides it among the atoms, and another division would give other shares.", "caution": "Some of these results are doubtful; see the notes after them.", "zero_of_the_shifts": "The blank only adds HfO₂ to HfO₂, which should shift nothing, yet its vacuum step lies 0.26 ± 0.05 V from that of the stack with no layer, for an unknown cause. So the zero of these shifts is unsure by about that much, and those from the blank were mostly more negative than the measured ones.", "threshold_shift_of_all_cells_V": {"mean": -0.612, "standard_error": 0.08, "cells": 127, "mean_from_the_stack_with_no_layer": -0.344}, "r2SCAN": {"vacuum_step_hafnia_less_silica_eV": -1.166, "slab_gap_eV": 4.298, "highest_filled_state_shares": {"Si": 0.0, "O": 0.95, "Hf": 0.03, "Sm": 0.02}, "lowest_empty_state_shares": {"Si": 0.0, "O": 0.4, "Hf": 0.6, "Sm": 0.0}, "threshold_shift_V": -0.36, "largest_force_left_eV_per_angstrom": 0.049, "dopants": {"Sm": {"effective_coordination_number": 5.72, "oxygen_bond_angstrom": 2.349, "share_of_its_oxygens_on_Si": 0.39, "share_of_its_oxygens_on_Hf": 0.67}}, "Si_O_Si_bridges": 42, "oxygens_on_one_Si": 12, "O_O_bonds": 0}, "structure_from_the_learned_potentials": {"cell_angstrom": [10.5, 10.5, 29.0], "elements": "Si Si O O Si O Si O Si Si O O O O O O Si O O Si O O Si O O O O O Si O O O O Si O O Si Si O O Si O Si Si O O Si Si O O O O O O Si O O O O O O O Si O O Si O Si Si O O Si O O O Hf Hf O Hf Hf O Hf Hf O O O O O O Hf O O O O O O O O O Hf Hf O O O Hf Hf O O O Hf O O O O Hf O Hf O O Hf Hf O Hf Hf Hf Hf O O O O O Hf O Hf O O O O O Hf O O O Hf Sm Sm O O O O Sm O O Sm Sm Sm O O O O Sm O O Sm", "tags": "10101111000111100010000110110000000110011110001110101001110001100001000111221222111212212211122122212112111212222121112212112121112222112121112211111111111111111111", "positions_angstrom": [[10.405, 5.074, 10.816], [3.743, 7.962, 6.089], [5.886, 3.918, 18.0], [6.683, 7.696, 7.984], [0.051, 5.625, 13.709], [1.248, 7.868, 9.405], [6.198, 9.758, 11.93], [2.725, 5.61, 9.055], [7.82, 4.75, 7.142], [2.595, 2.684, 7.419], [5.491, 1.182, 6.256], [2.365, 0.171, 12.74], [4.225, 6.451, 12.222], [5.796, 9.918, 10.376], [6.193, 8.212, 12.477], [7.615, 5.301, 8.661], [2.109, 6.927, 8.399], [10.08, 1.79, 8.255], [6.241, 6.626, 10.451], [6.416, 6.373, 8.869], [4.412, 10.348, 8.218], [3.906, 3.559, 7.738], [4.159, 0.345, 6.681], [7.755, 10.208, 12.116], [3.347, 9.163, 14.527], [9.396, 4.462, 6.979], [5.096, 10.48, 12.839], [4.36, 1.587, 10.537], [6.806, 7.455, 6.373], [1.114, 6.364, 7.267], [6.284, 1.548, 8.752], [2.072, 2.208, 8.855], [2.573, 7.153, 5.237], [4.028, 4.717, 8.859], [5.128, 5.672, 8.206], [10.361, 3.69, 9.965], [10.103, 7.806, 9.466], [6.64, 1.864, 7.187], [7.368, 5.939, 6.117], [1.472, 5.335, 11.083], [0.939, 0.969, 12.408], [9.777, 5.077, 12.339], [9.114, 9.288, 12.089], [9.496, 8.738, 6.445], [3.752, 9.564, 5.789], [1.523, 3.654, 6.745], [3.748, 0.022, 13.733], [0.55, 2.289, 9.485], [4.483, 4.162, 10.301], [0.493, 5.216, 5.049], [6.641, 5.85, 13.122], [6.892, 3.44, 6.91], [6.06, 8.92, 15.758], [9.544, 8.254, 8.006], [1.056, 6.641, 5.675], [9.44, 8.782, 10.575], [10.427, 10.179, 12.506], [0.737, 1.467, 10.883], [3.296, 7.754, 7.654], [2.926, 1.389, 6.528], [8.011, 1.134, 6.789], [0.654, 1.934, 13.662], [4.539, 2.97, 11.437], [10.473, 7.84, 5.492], [5.292, 7.533, 5.757], [9.605, 1.288, 6.761], [10.063, 10.273, 6.379], [5.162, 0.619, 9.479], [0.107, 3.94, 6.041], [7.954, 8.522, 5.902], [10.096, 2.412, 5.653], [5.81, 6.672, 12.01], [3.158, 6.466, 16.699], [8.695, 9.033, 19.065], [1.905, 3.91, 22.134], [8.625, 0.408, 23.515], [2.616, 5.387, 12.57], [4.623, 7.414, 21.94], [3.378, 0.411, 23.525], [6.039, 2.16, 22.415], [8.472, 7.986, 16.568], [10.121, 9.197, 17.045], [1.84, 1.8, 18.409], [9.876, 3.913, 21.929], [0.654, 2.006, 20.162], [9.874, 0.412, 21.933], [4.674, 2.164, 23.891], [5.476, 9.179, 20.244], [4.624, 0.414, 21.937], [0.792, 5.661, 22.415], [1.204, 4.055, 18.5], [2.916, 7.725, 19.101], [8.663, 2.059, 19.597], [9.873, 7.412, 21.93], [1.904, 7.413, 22.135], [10.134, 10.104, 15.26], [9.922, 2.163, 23.889], [7.482, 9.162, 23.939], [7.482, 5.656, 23.944], [6.977, 9.236, 17.432], [6.039, 9.161, 22.417], [6.739, 5.75, 15.952], [1.422, 8.681, 16.324], [2.231, 2.161, 23.951], [9.806, 7.374, 19.848], [9.697, 0.317, 19.829], [3.269, 3.426, 12.454], [2.232, 9.161, 23.95], [0.393, 9.131, 20.372], [3.376, 7.411, 23.527], [7.154, 0.41, 22.124], [4.624, 3.918, 21.94], [1.904, 0.411, 22.137], [0.143, 7.138, 17.983], [0.791, 2.16, 22.419], [5.917, 2.121, 20.273], [4.95, 5.448, 16.912], [5.81, 5.672, 20.367], [9.923, 9.157, 23.89], [8.628, 7.407, 23.516], [9.911, 3.819, 19.52], [7.481, 2.158, 23.938], [4.67, 0.544, 19.661], [4.718, 7.329, 19.795], [0.79, 9.16, 22.418], [1.934, 6.047, 18.426], [7.154, 3.911, 22.125], [1.111, 6.857, 13.314], [3.511, 2.413, 19.442], [3.151, 0.136, 18.356], [7.151, 7.409, 22.131], [3.376, 3.91, 23.526], [9.923, 5.658, 23.886], [8.627, 3.908, 23.514], [0.774, 5.889, 20.27], [0.32, 0.325, 18.161], [4.674, 5.662, 23.901], [5.926, 0.379, 18.118], [2.231, 5.661, 23.946], [4.927, 3.862, 19.802], [5.561, 7.524, 17.968], [8.815, 5.625, 19.325], [4.676, 9.163, 23.896], [6.037, 5.658, 22.423], [1.123, 8.896, 14.155], [7.4, 7.54, 14.561], [9.516, 5.834, 14.911], [9.779, 6.28, 9.933], [7.785, 2.671, 15.459], [1.32, 4.599, 14.049], [8.751, 5.674, 17.006], [8.387, 0.256, 17.079], [1.416, 2.196, 16.488], [2.609, 2.93, 14.824], [6.409, 3.881, 14.266], [9.81, 1.711, 15.592], [4.455, 4.226, 15.39], [9.197, 3.589, 17.607], [3.817, 5.286, 18.839], [5.823, 3.006, 12.371], [7.354, 2.185, 17.738], [9.058, 8.18, 13.237], [3.864, 1.261, 14.71], [3.504, 8.741, 16.818]]}, "structure_after_r2SCAN": {"cell_angstrom": [10.5, 10.5, 29.0], "elements": "Si Si O O Si O Si O Si Si O O O O O O Si O O Si O O Si O O O O O Si O O O O Si O O Si Si O O Si O Si Si O O Si Si O O O O O O Si O O O O O O O Si O O Si O Si Si O O Si O O O Hf Hf O Hf Hf O Hf Hf O O O O O O Hf O O O O O O O O O Hf Hf O O O Hf Hf O O O Hf O O O O Hf O Hf O O Hf Hf O Hf Hf Hf Hf O O O O O Hf O Hf O O O O O Hf O O O Hf Sm Sm O O O O Sm O O Sm Sm Sm O O O O Sm O O Sm", "tags": "10101111000111100010000110110000000110011110001110101001110001100001000111221222111212212211122122212112111212222121112212112121112222112121112211111111111111111111", "positions_angstrom": [[10.386, 4.989, 10.739], [3.743, 7.962, 6.089], [5.992, 3.738, 17.891], [6.683, 7.696, 7.984], [0.074, 5.446, 13.58], [1.26, 7.874, 9.407], [6.235, 9.701, 11.877], [2.74, 5.629, 9.065], [7.82, 4.75, 7.142], [2.595, 2.684, 7.419], [5.491, 1.182, 6.256], [2.417, 0.133, 12.681], [4.167, 6.429, 12.145], [5.872, 9.884, 10.317], [6.181, 8.166, 12.435], [7.615, 5.301, 8.661], [2.109, 6.927, 8.399], [10.08, 1.79, 8.255], [6.22, 6.632, 10.427], [6.416, 6.373, 8.869], [4.412, 10.348, 8.218], [3.906, 3.559, 7.738], [4.159, 0.345, 6.681], [7.785, 10.138, 12.116], [3.44, 8.949, 14.319], [9.396, 4.462, 6.979], [5.13, 10.458, 12.74], [4.309, 1.51, 10.464], [6.806, 7.455, 6.373], [1.114, 6.364, 7.267], [6.284, 1.548, 8.752], [2.072, 2.208, 8.855], [2.573, 7.153, 5.237], [4.028, 4.717, 8.859], [5.128, 5.672, 8.206], [10.259, 3.646, 9.859], [10.116, 7.789, 9.442], [6.64, 1.864, 7.187], [7.368, 5.939, 6.117], [1.475, 5.073, 10.997], [0.977, 0.912, 12.364], [9.743, 4.932, 12.245], [9.148, 9.239, 12.008], [9.496, 8.738, 6.445], [3.752, 9.564, 5.789], [1.523, 3.654, 6.745], [3.802, -0.124, 13.656], [0.549, 2.28, 9.47], [4.456, 4.129, 10.293], [0.493, 5.216, 5.049], [6.586, 5.754, 13.009], [6.892, 3.44, 6.91], [6.108, 8.711, 15.734], [9.544, 8.254, 8.006], [1.056, 6.641, 5.675], [9.412, 8.8, 10.476], [10.456, 10.134, 12.399], [0.76, 1.492, 10.876], [3.296, 7.754, 7.654], [2.926, 1.389, 6.528], [8.011, 1.134, 6.789], [0.665, 1.801, 13.653], [4.578, 2.868, 11.352], [10.473, 7.84, 5.492], [5.292, 7.533, 5.757], [9.605, 1.288, 6.761], [10.063, 10.273, 6.379], [5.187, 0.581, 9.458], [0.107, 3.94, 6.041], [7.954, 8.522, 5.902], [10.096, 2.412, 5.653], [5.754, 6.64, 11.967], [3.194, 6.179, 16.575], [8.71, 8.693, 19.069], [2.012, 3.576, 21.982], [8.732, 0.075, 23.364], [2.643, 5.223, 12.457], [4.73, 7.081, 21.788], [3.485, 0.078, 23.373], [6.146, 1.827, 22.263], [8.508, 7.685, 16.566], [10.199, 8.874, 16.938], [1.916, 1.479, 18.338], [9.982, 3.58, 21.777], [0.77, 1.693, 20.059], [9.981, 0.078, 21.781], [4.781, 1.831, 23.74], [5.591, 8.844, 20.075], [4.731, 0.081, 21.785], [0.898, 5.328, 22.263], [1.346, 3.756, 18.393], [2.974, 7.418, 19.008], [8.779, 1.75, 19.599], [9.98, 7.079, 21.778], [2.011, 7.079, 21.983], [10.062, 9.783, 15.185], [10.029, 1.83, 23.738], [7.589, 8.828, 23.787], [7.588, 5.323, 23.792], [7.03, 8.904, 17.439], [6.146, 8.828, 22.265], [6.751, 5.542, 15.791], [1.49, 8.443, 16.175], [2.338, 1.828, 23.799], [9.88, 7.049, 19.72], [9.739, -0.028, 19.702], [3.364, 3.281, 12.429], [2.339, 8.828, 23.798], [0.489, 8.803, 20.215], [3.483, 7.078, 23.375], [7.26, 0.077, 21.972], [4.731, 3.585, 21.788], [2.011, 0.078, 21.985], [0.221, 6.841, 17.857], [0.898, 1.827, 22.267], [6.012, 1.813, 20.082], [5.023, 5.23, 16.815], [5.904, 5.358, 20.23], [10.03, 8.824, 23.738], [8.735, 7.074, 23.364], [10.075, 3.52, 19.447], [7.588, 1.825, 23.786], [4.715, 0.229, 19.559], [4.772, 7.0, 19.676], [0.897, 8.827, 22.266], [2.01, 5.766, 18.274], [7.261, 3.578, 21.973], [1.139, 6.644, 13.125], [3.612, 2.106, 19.296], [3.174, -0.192, 18.309], [7.258, 7.075, 21.98], [3.483, 3.577, 23.374], [10.03, 5.325, 23.735], [8.734, 3.575, 23.362], [0.846, 5.54, 20.138], [0.358, 0.03, 18.025], [4.78, 5.328, 23.749], [5.886, 0.031, 17.985], [2.338, 5.328, 23.794], [4.992, 3.576, 19.665], [5.613, 7.182, 17.839], [8.907, 5.277, 19.226], [4.782, 8.83, 23.744], [6.144, 5.325, 22.271], [1.15, 8.713, 13.971], [7.502, 7.39, 14.464], [9.546, 5.698, 14.772], [9.821, 6.266, 9.919], [7.847, 2.553, 15.494], [1.335, 4.436, 13.935], [8.734, 5.253, 16.887], [8.423, -0.077, 17.122], [1.519, 1.89, 16.445], [2.679, 2.762, 14.797], [6.489, 3.685, 14.136], [9.859, 1.478, 15.646], [4.54, 4.014, 15.299], [9.397, 3.166, 17.556], [3.88, 5.012, 18.747], [5.935, 2.835, 12.157], [7.361, 1.872, 17.782], [9.188, 8.05, 13.06], [3.951, 1.004, 14.757], [3.65, 8.558, 16.677]]}, "notes_on_the_results": {"known_limit": "Where our DFT code holds a lanthanide's 4f shell in the core, it uses pslibrary's PAW files with an added f projector. That projector was set by agreement with VASP, so a repeat in VASP isn't wholly independent. "}, "run_times": ["melt and quench of 2 cells with the learned potential PET-MAD, 64 runs (164 atoms): 2,172 to 5,386 s each on 4 vCPUs (AMD EPYC, Intel Xeon).", "r²SCAN relaxation in our DFT code, 128 runs (164 atoms): 154 to 1,190 s each on 16 vCPUs (AMD EPYC, Intel Xeon).", "HSE06 single point in our DFT code, 4 runs (164 atoms): 457 to 624 s each on 16 vCPUs (AMD EPYC)."]}